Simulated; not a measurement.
{"property": "core-level binding energies and their shifts (XPS)", "surface": "Ru(0001), with a quarter layer of O in hcp hollows (2×2)", "species": "HNMe2 (dimethylamine), adsorbed whole. Its N is bonded to 1 Ru of the surface.", "structure_from": "r²SCAN+rVV10 in our DFT code relaxed it, after a search with a learned potential. It's the lowest structure found in which the adsorbate stays whole, and its reactions, which may lead lower, weren't searched for. In that functional it lies at -1.67 eV from the clean slab and the free adsorbate.", "series": ["Core levels after adsorption of ammonia and the methylamines on Ru(0001), with a quarter layer of O in hcp hollows (2×2), changing the number of methyl groups", "Core levels after adsorption of the secondary amines on Ru(0001), with a quarter layer of O in hcp hollows (2×2), changing the alkyl groups", "Core levels after adsorption of HNMe2 on metals with adsorbed O, changing the metal, with its usual cover of O", "Core levels after adsorption of HNMe2 on the metals, nitrides and oxides that meet in selective deposition, changing the surface", "Core levels after adsorption of HNMe2 on Ru(0001), changing how the surface is ended"], "slab": "The slab was cut from the bulk crystal, with 4 atomic layers. The lowest 2 are held at the bulk's places. Here its cell has 64 Ru, 4 O, 2 C, N and 7 H in all, on 1.01 nm², which makes 0.99 of the added species per nm².", "definition": "A binding energy is the energy that takes one electron out of that atom's core shell, with the other electrons relaxed and the nuclei held, as in the main line of an X-ray photoelectron spectrum (XPS). It counts from the Fermi level. For a shift from a gas, the clean face's work function is added. A shift is this line less the other, so that a positive one is a higher binding energy. Its initial-state part is the change in the depth of the shell's Kohn–Sham level without a hole, and its final-state part is the rest, which is negative where the hole is better screened. Satellites, multiplets and vibrations are left out.", "method": "Plane-wave PAW DFT in VASP 6.6.1, in r²SCAN, RPBE and PBEsol, all on that one structure, with a cutoff of 450 eV, real-space projectors, Gaussian smearing of 0.15 eV, a shifted 3×3 mesh, and the Coulomb kernel cut off across the vacuum. The PAW files are Ru, O, C, N_GW and H. Each energy is the difference of two self-consistent total energies, with and without the hole (ΔSCF). The hole is spherical and has no spin, and the rest of the core is frozen. The runs have no spin. The electron goes to the Fermi level. Our own classical correction, for a charge and its mirror image with the calculated dipole, takes out the repulsion of the hole's periodic images. Charges are Bader's, from critic2, and count the hole's own. They're only a rough guide to a shift, since a hole makes its atom's basin swell, and the border between two atoms of one element moves easily. So a species' gain of Bader electrons overstates what the hole draws from the slab, most of all where its atom is bonded to the surface. A bond here is a distance within about 0.4 Å of the sum of two covalent radii.", "scale": "The calculation gives only differences, so each functional is made to match one measured line of each element, which no shift depends on: N 1s at 405.52 eV in NH3 gas (as given by Jana and Herbert, 2023); C 1s at 290.84 eV in CH4 gas (as given by Wang and Chong, 2025); Ru 3d5/2 at 280 eV from the Fermi level in ruthenium (as given by the X-Ray Data Booklet).", "known_errors": "Our lab check was on faces of metals, clean and with atoms or small molecules. r²SCAN missed 19 measured shifts of the substrate's own top atoms by 0.07 eV on average, or 20% of their mean size (RPBE by 0.06 eV and PBEsol by 0.06 eV), and by 0.1 at most, and had the right sign in 15 of the 15 of 0.2 eV or more. It missed 34 binding energies by 0.20 eV on average, or 0.05% (RPBE by 0.26 eV and PBEsol by 0.27 eV), and by 0.7 at most. In a change of those from one species or surface to another it missed by 0.29 eV, or 23% of the changes' mean size. That met our own marks. It had no case like this one, with such a species on this sort of substrate, so these values' errors may be larger. On the molecules by which we chose the PAW files, r²SCAN's shifts differed on average from those of all-electron PySCF, whose whole core relaxes, by 0.04 eV for N (1%; 8 molecules; 0.02 eV in the final-state part alone), 0.05 eV for C (1%; 10 molecules; 0.03 eV in the final-state part alone) and 0.34 eV for Ru (5%; 3 molecules; 0.07 eV in the final-state part alone). In tests on Al, Cu or Ru, a line moved by 0.02 eV on average and 0.07 at most with the holes twice as far apart, at the same coverage (6 holes, in PBEsol); by 0.01 eV on average and 0.02 at most with a finer k-mesh (6 holes, in PBEsol); by 0.04 eV on average and 0.14 at most with a cutoff of 600 eV and exact projectors (6 holes, in r²SCAN). At the top of a tall species the holes' distance moved one by 0.11 eV. No thicker slab of a metal was tested. No shift of a surface species from a free molecule was checked against measurements, and such a one also has the error of the face's vacuum level. The lines are for this coverage, and include the field of the species in the other cells. In three PBEsol tests outside metals, a quarter of the coverage moved a line by 0.14 to 0.37 eV, or 14 to 27% of the species' change to the vacuum level. A line also depends on its structure: bonds 0.02 Å shorter moved one molecule's Hf 4f by 0.22 eV.", "substrate": {"about": "Its own lines are of a hole in a supercell of 96 atoms of the bulk crystal, at the slab's calculated lattice. The scales' crystals have lattices of their own, so even a pure metal's line can differ a little from the one that sets its scale.", "binding_energy_eV": {"Ru 3d5/2": {"r²SCAN": 279.99, "RPBE": 280.0, "PBEsol": 279.99}}, "clean_face's_work_function_eV": {"r²SCAN": 5.21, "RPBE": 5.02, "PBEsol": 5.3}, "work_function_with_the_species_in_r²SCAN_eV": 4.21}, "lines": [{"line": "N 1s", "atom": "N1", "which_is": "N in HNMe2, bonded to H and 2 C, and to Ru of the surface", "atoms_like_it_with_itself": 1, "bond_lengths_ang": {"H": [1.02], "C": [1.48, 1.48], "surface Ru": [2.29]}, "height_over_the_clean_face's_outermost_heavy_atom_ang": 1.1, "binding_energy_eV": {"r²SCAN": 399.75, "RPBE": 399.79, "PBEsol": 399.8}, "shifts": [{"from": "free HNMe2's N bonded to H and 2 C", "eV": {"r²SCAN": 0.1, "RPBE": -0.03, "PBEsol": 0.14}, "initial-state_part_in_r²SCAN_eV": 3.04, "final-state_part_in_r²SCAN_eV": -2.94}], "in_r²SCAN": {"bader_charge_without_and_with_the_hole_e": [-1.14, -1.18], "species'_gain_of_bader_electrons_with_the_hole": 0.38, "correction_for_the_hole's_images_already_included_eV": -0.06}}, {"line": "C 1s", "atom": "C2", "which_is": "C in HNMe2, bonded to 3 H and N", "atoms_like_it_with_itself": 2, "bond_lengths_ang": {"H": [1.09, 1.09, 1.1], "N": [1.48]}, "height_over_the_clean_face's_outermost_heavy_atom_ang": 1.8, "binding_energy_eV": {"r²SCAN": 285.45, "RPBE": 285.47, "PBEsol": 285.35}, "shifts": [{"from": "free HNMe2's C bonded to 3 H and N", "eV": {"r²SCAN": -0.74, "RPBE": -0.86, "PBEsol": -0.75}, "initial-state_part_in_r²SCAN_eV": 1.53, "final-state_part_in_r²SCAN_eV": -2.27}], "in_r²SCAN": {"bader_charge_without_and_with_the_hole_e": [0.28, -0.81], "species'_gain_of_bader_electrons_with_the_hole": 0.31, "correction_for_the_hole's_images_already_included_eV": -0.11}}, {"line": "Ru 3d5/2", "atom": "Ru3", "which_is": "surface Ru bonded to 9 Ru, and to N of the species", "atoms_like_it_with_itself": 1, "bond_lengths_ang": {"Ru": "2.61 to 2.72", "species N": [2.29]}, "height_over_the_clean_face's_outermost_heavy_atom_ang": -1.1, "binding_energy_eV": {"r²SCAN": 279.67, "RPBE": 279.69, "PBEsol": 279.72}, "shifts": [{"from": "the substrate's own line", "eV": {"r²SCAN": -0.33, "RPBE": -0.31, "PBEsol": -0.28}, "initial-state_part_in_r²SCAN_eV": -0.3, "final-state_part_in_r²SCAN_eV": -0.03}], "in_r²SCAN": {"bader_charge_without_and_with_the_hole_e": [0.12, -0.17], "correction_for_the_hole's_images_already_included_eV": 0.0}}], "agreement_of_the_functionals": {"shifts_whose_sign_they_agree_on": 2, "shifts_whose_sign_they_disagree_on": 0, "other_shifts_within_0.1_eV_of_zero_in_one_or_more": 1, "their_mean_span": "0.11 eV, or 29% of the shifts' mean size"}, "clean_face's_top_atoms'_binding_energies_in_r²SCAN_eV": ["Ru bonded to O and 9 Ru, 1.1 Å deep: 280.10", "Ru bonded to 9 Ru, 1.2 Å deep: 279.49", "Ru bonded to 12 Ru, 3.2 Å deep: 280.20"], "structure": {"about": "In Å, with z along the outward normal. The atoms with lines are numbered, and the rest of the species and the slab's nearest atoms follow.", "cell_ang": [[10.788, 0.0, 0.0], [-5.394, 9.343, 0.0], [0.0, 0.0, 21.0]], "atoms": ["N1 0.00 0.00 0.00", "C2 0.15 -1.30 0.70", "Ru3 -0.02 -0.02 -2.29", "C -1.06 0.77 0.69", "H -1.11 1.78 0.31", "H -2.02 0.27 0.52", "H -0.86 0.79 1.76", "H 0.87 0.51 0.12", "H 1.02 -1.83 0.32", "H -0.75 -1.89 0.53", "H 0.27 -1.13 1.77", "O 2.71 -1.56 -1.16", "O 0.01 3.11 -1.16", "O -2.70 -1.57 -1.15", "Ru -0.01 -1.59 -4.37", "Ru -1.37 0.78 -4.38", "Ru 1.36 0.77 -4.37", "Ru -1.43 2.30 -2.31", "Ru -1.28 -2.41 -2.30", "Ru -2.72 0.08 -2.30", "Ru 1.28 -2.40 -2.31", "Ru 2.70 0.08 -2.30", "Ru 1.43 2.29 -2.30"]}, "run_times": ["the ground state of a slab in VASP, in PBEsol and then RPBE and then r²SCAN (78 atoms): 1,491 s on 16 vCPUs (Intel Xeon).", "a core hole of a slab in VASP, in PBEsol and then RPBE and then r²SCAN, 3 runs (78 atoms): 1,098 to 1,805 s each on 16 vCPUs (AMD EPYC)."]}